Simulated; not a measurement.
{"formula": "CrMnP", "space_group": "P-62m", "property": "magnetocrystalline anisotropy and orbital moments", "method": {"name": "r²SCAN with spin–orbit coupling, in the projected form, by second variation, summed by tetrahedra, without the spins' canting", "program": "dft", "known_error": "On 20 ferromagnetic metals in our tests, given their measured structures and orders, it had the measured easy direction for 16 and the anisotropy constant within a factor of two for 10, but another order can reverse its sign. r²SCAN has no unique form for spins that can tilt. On 60 random magnets with small cells, in the DFT code but with smearing, older PAW data and coarser k-meshes, the spin–orbit part in its multicollinear form, which we trust less, differed from the projected form's by a median of 21%, and had the other sign for 6."}, "notes": ["These values belong to the calculated collinear order, which may well not be the real one, and another order would have others.", "The anisotropy field is 2K/M, the magnetic hardness is √(K/μ₀M²), and the bound on the energy product is for a coercivity as large as that field.", "The anisotropy is for 0 K, and includes the dipolar energy. We haven't tested the orbital moments against measurements.", "An element's sites are numbered as they come in the structure.", "The remaining notes are on the crystal's structure and ground state.", "r²SCAN can give a metal moments that are too large, or that the real one lacks, and can choose the wrong order.", "r²SCAN's large moments on Mn made several metals' volumes over 5% too large in our tests."], "values": {"anisotropy_constant_MJ_per_m3": 0.25, "anisotropy_energy_meV_per_magnetic_atom": 0.03, "easy_axis": "c", "direction_is_clear_of_the_k_point_error": true, "anisotropy_field_T": 1.4, "magnetic_hardness_parameter": 1.29, "bound_on_the_energy_product_kJ_per_m3": 38, "spin_magnetisation_T": 0.43, "orbital_moments_μB": {"spins along c": {"Cr": -0.005, "Mn": 0.014}, "spins along a": {"Cr": -0.003, "Mn": 0.013}}}, "structure": {"cell": {"a": 6.15, "c": 3.598}, "sites": [["Cr", "3f", 0.2514, 0, 0], ["Mn", "3g", 0.5904, 0, 0.5], ["P", "1b", 0, 0, 0.5], ["P", "2c", "1/3", "2/3", 0]], "relaxed_in": "r²SCAN", "starting_structure": "a calculated one from the Open Quantum Materials Database"}, "ground_state": {"method": "r²SCAN", "program": "dft", "energy_above_hull_meV_per_atom": 0, "magnetic_order": "ferrimagnetic"}, "notes_on_the_results": {"notes": ["In the calculated order, spins are parallel out to 2.68 Å, and opposed in all of the Cr–Mn pairs at 2.75 Å and in all at 2.84 Å. The real crystal's pattern can be another.", "Spin–orbit coupling is added to the collinear state by second variation. In r²SCAN the spin moments within atomic spheres are Cr −2.01, Mn 3.63, P1 0.06 μB. The magnetic atoms are taken to be those of Cr and Mn.", "The easy axis is c. Spins at right angles to it, along a, cost 0.0304 meV per magnetic atom more, so K = 0.248 MJ/m³, to within about 0.017 from the k-points and how they are summed.", "In meV per magnetic atom, the energy along a less that along c is made of +0.054 from spin–orbit coupling in second variation with smearing, +0.000 from removing the smearing and −0.023 from the dipolar fields between the atoms (without a sample's shape). Half the change in each element's spin–orbit energy is Cr +0.064, Mn −0.011, P +0.001. That splits what two elements cause together equally between them, and would add up to the first part if second order were exact.", "Orbital moments are means over a site's atoms, projected on orthogonalised (Löwdin) atomic orbitals, in second variation, and positive where parallel to the atom's spin.", "The dipolar part is summed over the spin density of the run without spin–orbit coupling. It leaves out each atom's field on itself, taking an atom to be all the points that lie nearest to it.", "In its projected form, r²SCAN sees the spin density only along the direction that is being tested, so a tilt of the spins away from that direction has no exchange field. Symmetry lets the spins cant when they lie along some of these directions. The projected form leaves out the energy of that canting, which can exceed the whole anisotropy, and reverse its sign.", "The finest k-mesh has 3,168 points. The directions' energies are summed on it by tetrahedra, which have no smearing but converge more slowly with the k-mesh. The density, the spin and orbital moments and the elements' shares have a Gaussian smearing of 0.1 eV. The PAW data and the cutoff, of 528 eV, are the defaults of the DFT code."]}, "run_times": {"this_property": ["r²SCAN single point (9 atoms, 396 k-points, spin-polarised): 28 s on 4 vCPUs (Intel Xeon).", "NumPy and SciPy, dipolar sum over the spin density: 6 s on 4 vCPUs (Intel Xeon).", "r²SCAN single point with force-theorem magnetic anisotropy, continued from the converged state (9 atoms, 396 k-points, 3,168-point k-mesh for the non-self-consistent bands, spin-polarised): 3.5 min on 4 vCPUs (Intel Xeon).", "Together these used 16 vCPU-minutes."]}}